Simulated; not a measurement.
{"material": "amorphous La₀.₅Ta₀.₅O₁.₇₁N₀.₁₉ on InAs", "family": "amorphous insulators on silicon, germanium and other cubic channels", "design": {"channel": "InAs", "host": "La", "guest": "Ta", "share": 0.5, "nitrogen": 0.1}, "what": "one periodic stack of amorphous La₀.₅Ta₀.₅O₁.₇₁N₀.₁₉ and InAs(001), with two interfaces", "formula": "In48La24Ta24As40N10O93", "method": "A stack is periodic, with two abrupt interfaces on InAs(001), and has no native oxide, interlayer, hydrogen or fixed charge. Both of the channel's faces end in In. The insulator has just enough extra anions to take the electrons of the faces' cut bonds. The insulator was melted and quenched between the faces by the learned potential PET-MAD, with every mass set to 25 u, under restraints that keep the channel whole, its back bonds free of anions, the anions apart and the film unpolarised. Then r²SCAN relaxed it for up to about eight steps at one k-point, with the channel's inner planes held, and lined up the two sides by the potentials at their atoms. The insulator's edges are medians over 6 cells of the glass alone, which PET-MAD quenched and r²SCAN relaxed. They are from PBE0 with 1/ε∞ of exact exchange, in one snapshot of PET-MAD's zero-point and 300 K vibrations. The channel's edges are HSE06's at r²SCAN's lattice, with the valence edge raised as spin–orbit coupling raises r²SCAN's. The code is our DFT code, but for the channel's lattice and spin–orbit shift and the glass's ε∞, which are VASP's.", "check_against_measurements": {"summary": "This method failed its check, against internal photoemission from one group on 12 channels and photoemission from seven groups on silicon. Between channels, a change in the insulator's conduction edge over the channel's valence edge was 0.68 eV off (root mean square), where 0.5 was allowed and predicting no change gives 0.70. A change of insulator was 0.69 eV off for electrons, against 0.64, and 0.87 for holes, against 0.92. Without silica, both were about twice as far off as predicting no change. Against internal photoemission, the conduction edges of insulators other than silica lay 0.5 eV too low on silicon, on average, and 0.5 eV too high on germanium. Barriers for holes were 0.7 eV too high on average, and Al₂O₃'s and HfO₂'s on silicon 0.9 to 2.3 eV too high. Nine of the alloy channels weren't compared, SiGe among them. The channel's gap, which the barrier for electrons subtracts, is unchecked, as are the density, the permittivity and the bonds.", "properties": {}}, "caveats": ["The potential feels no long-range field, and it sets where the ions near the interface end up, and so the interface's dipole. Melting eight pairs again in r²SCAN moved their mean barriers by up to 0.7 eV, and the standard errors leave that out.", "A stack has a gap if r²SCAN gives it over 0.3 eV at its one k-point. The others are averaged in, and the mean is unsound if they are the majority.", "By our own rule, a cell is partly crystallised if its cations' strongest Bragg peak is over half a perfect crystal's. Glassy ones have 0.15 to 0.4 of it, and some lie between.", "The hybrid's gaps of these glasses can miss those of real films by about 2 eV either way. Silica's is 9.9 eV against a measured 8.9 (Afanas'ev and Stesmans, 2000)."], "this_stack": {"electron_barrier_ev": 3.145, "hole_barrier_ev": 1.551, "r2scan_gap_at_one_k_point_ev": 1.313}, "mean_of_all_stacks": {"electron_barrier_ev": 3.13, "hole_barrier_ev": 1.565, "percent_with_a_gap": 100.0}, "partly_crystallised": false, "strongest_bragg_peak_of_the_cations": 0.316, "mean_atom_of_the_channel_faces": {"bonds_to_insulator_anions": 2.188, "bonds_to_insulator_cations": 0.312, "bonds_along_the_face": 0.0, "share_with_under_four_bonds": 0.0}, "largest_force_left_ev_angstrom": 0.31, "quench_ps": 14.1, "structure_from_learned_potential": {"lattice_angstrom": [[12.219, 0.0, 0.0], [0.0, 12.219, 0.0], [0.0, 0.0, 32.889]], "sites_fractional": [["In", 0.021, 0.0212, 0.473], ["In", 0.2098, 0.2628, 0.4558], ["In", 0.9948, 0.5209, 0.4591], ["In", 0.2207, 0.7073, 0.4525], ["In", 0.4793, 0.0208, 0.4783], ["In", 0.8124, 0.2855, 0.4627], ["In", 0.5077, 0.5148, 0.4511], ["In", 0.6952, 0.7385, 0.4737], ["As", 0.1085, 0.3932, 0.4095], ["As", 0.3696, 0.1384, 0.4228], ["As", 0.1164, 0.8769, 0.4218], ["As", 0.3761, 0.6295, 0.4072], ["As", 0.6396, 0.3678, 0.4212], ["As", 0.8902, 0.1243, 0.4189], ["As", 0.6063, 0.8889, 0.426], ["As", 0.852, 0.6433, 0.4223], ["In", 0.9973, 0.2468, 0.3679], ["In", 0.25, 0.9987, 0.3742], ["In", 0.9936, 0.7519, 0.373], ["In", 0.2518, 0.4996, 0.3667], ["In", 0.5038, 0.249, 0.373], ["In", 0.7486, 0.0008, 0.3749], ["In", 0.508, 0.7635, 0.37], ["In", 0.7521, 0.5028, 0.3722], ["As", 0.125, 0.125, 0.3251], ["As", 0.375, 0.375, 0.3251], ["As", 0.125, 0.625, 0.3251], ["As", 0.375, 0.875, 0.3251], ["As", 0.625, 0.125, 0.3251], ["As", 0.875, 0.375, 0.3251], ["As", 0.625, 0.625, 0.3251], ["As", 0.875, 0.875, 0.3251], ["In", 0.0, 0.0, 0.2786], ["In", 0.25, 0.25, 0.2786], ["In", 0.0, 0.5, 0.2786], ["In", 0.25, 0.75, 0.2786], ["In", 0.5, 0.0, 0.2786], ["In", 0.75, 0.25, 0.2786], ["In", 0.5, 0.5, 0.2786], ["In", 0.75, 0.75, 0.2786], ["As", 0.125, 0.375, 0.2322], ["As", 0.375, 0.125, 0.2322], ["As", 0.125, 0.875, 0.2322], ["As", 0.375, 0.625, 0.2322], ["As", 0.625, 0.375, 0.2322], ["As", 0.875, 0.125, 0.2322], ["As", 0.625, 0.875, 0.2322], ["As", 0.875, 0.625, 0.2322], ["In", 0.0, 0.25, 0.1858], ["In", 0.25, 0.0, 0.1858], ["In", 0.0, 0.75, 0.1858], ["In", 0.25, 0.5, 0.1858], ["In", 0.5, 0.25, 0.1858], ["In", 0.75, 0.0, 0.1858], ["In", 0.5, 0.75, 0.1858], ["In", 0.75, 0.5, 0.1858], ["As", 0.125, 0.125, 0.1393], ["As", 0.375, 0.375, 0.1393], ["As", 0.125, 0.625, 0.1393], ["As", 0.375, 0.875, 0.1393], ["As", 0.625, 0.125, 0.1393], ["As", 0.875, 0.375, 0.1393], ["As", 0.625, 0.625, 0.1393], ["As", 0.875, 0.875, 0.1393], ["In", 0.9923, 0.0086, 0.0946], ["In", 0.2567, 0.2487, 0.0902], ["In", 0.9984, 0.5003, 0.0939], ["In", 0.2532, 0.7465, 0.0966], ["In", 0.5008, 0.0051, 0.0908], ["In", 0.7454, 0.2507, 0.0916], ["In", 0.5039, 0.4904, 0.0938], ["In", 0.7491, 0.7536, 0.0933], ["As", 0.1271, 0.3867, 0.0453], ["As", 0.3954, 0.1403, 0.0403], ["As", 0.1238, 0.8753, 0.0559], ["As", 0.3752, 0.6207, 0.051], ["As", 0.6205, 0.3701, 0.0419], ["As", 0.8667, 0.1223, 0.0432], ["As", 0.6282, 0.8773, 0.0444], ["As", 0.8839, 0.6346, 0.0474], ["In", 0.0156, 0.2394, 0.006], ["In", 0.2597, 0.9938, 0.0153], ["In", 0.0063, 0.7713, 0.003], ["In", 0.2238, 0.5469, 0.0019], ["In", 0.5034, 0.2812, 0.9788], ["In", 0.7803, 0.9649, 0.9963], ["In", 0.5049, 0.7357, 0.0043], ["In", 0.7299, 0.533, 0.0093], ["La", 0.6245, 0.5713, 0.5613], ["La", 0.2884, 0.299, 0.703], ["O", 0.9034, 0.3082, 0.7821], ["La", 0.617, 0.5946, 0.827], ["O", 0.0721, 0.9558, 0.7844], ["O", 0.3318, 0.7782, 0.4929], ["O", 0.0818, 0.498, 0.6828], ["O", 0.1902, 0.8657, 0.7122], ["Ta", 0.3511, 0.4142, 0.5316], ["La", 0.0673, 0.1227, 0.7499], ["Ta", 0.814, 0.1921, 0.8019], ["O", 0.8868, 0.8509, 0.9701], ["O", 0.5108, 0.7712, 0.8376], ["O", 0.5066, 0.5713, 0.8905], ["O", 0.0026, 0.4681, 0.9322], ["O", 0.2079, 0.8014, 0.5689], ["N", 0.3452, 0.0036, 0.5307], ["O", 0.7365, 0.1845, 0.594], ["La", 0.5019, 0.1211, 0.7587], ["Ta", 0.8623, 0.8374, 0.5444], ["Ta", 0.0748, 0.5981, 0.9222], ["O", 0.0878, 0.4646, 0.5847], ["Ta", 0.8311, 0.0926, 0.5531], ["Ta", 0.1199, 0.0805, 0.9384], ["O", 0.8979, 0.762, 0.6746], ["N", 0.8353, 0.0868, 0.7586], ["O", 0.7209, 0.8696, 0.8393], ["La", 0.1551, 0.3456, 0.9], ["O", 0.5939, 0.3176, 0.6279], ["Ta", 0.5883, 0.1791, 0.6569], ["La", 0.9414, 0.376, 0.6959], ["La", 0.8221, 0.8853, 0.7754], ["O", 0.531, 0.0949, 0.6155], ["Ta", 0.7694, 0.3368, 0.6184], ["Ta", 0.7932, 0.621, 0.7492], ["N", 0.6218, 0.6412, 0.973], ["O", 0.1827, 0.3287, 0.8275], ["O", 0.5957, 0.6064, 0.4917], ["Ta", 0.1653, 0.4682, 0.6362], ["O", 0.4799, 0.2318, 0.6914], ["O", 0.2301, 0.6383, 0.732], ["Ta", 0.0485, 0.3709, 0.803], ["La", 0.5455, 0.842, 0.7099], ["O", 0.775, 0.2001, 0.5163], ["O", 0.4155, 0.7708, 0.7568], ["La", 0.3828, 0.0715, 0.8772], ["Ta", 0.5715, 0.9079, 0.8293], ["O", 0.358, 0.3632, 0.964], ["O", 0.336, 0.4395, 0.8789], ["O", 0.126, 0.6007, 0.4879], ["O", 0.9529, 0.1704, 0.6972], ["O", 0.3969, 0.9909, 0.7216], ["O", 0.7563, 0.4409, 0.6601], ["O", 0.9673, 0.6876, 0.8985], ["La", 0.5833, 0.24, 0.5525], ["O", 0.9616, 0.1438, 0.5728], ["O", 0.7322, 0.9856, 0.934], ["O", 0.6761, 0.8423, 0.6418], ["Ta", 0.3905, 0.4863, 0.9289], ["O", 0.5376, 0.5794, 0.6208], ["O", 0.482, 0.2294, 0.8442], ["O", 0.3874, 0.8517, 0.659], ["O", 0.9212, 0.325, 0.6213], ["O", 0.6097, 0.9455, 0.7747], ["O", 0.1726, 0.63, 0.6301], ["Ta", 0.0476, 0.995, 0.8413], ["La", 0.0747, 0.1188, 0.6369], ["N", 0.3574, 0.6467, 0.9446], ["Ta", 0.8274, 0.8695, 0.6466], ["O", 0.803, 0.6014, 0.8051], ["O", 0.5035, 0.421, 0.5454], ["O", 0.8883, 0.0199, 0.6502], ["O", 0.3149, 0.8362, 0.8983], ["O", 0.7923, 0.9313, 0.7049], ["La", 0.3366, 0.6745, 0.8584], ["O", 0.202, 0.7557, 0.8182], ["O", 0.9778, 0.1248, 0.8248], ["O", 0.2043, 0.104, 0.6989], ["O", 0.9322, 0.3847, 0.492], ["O", 0.3143, 0.4588, 0.6492], ["N", 0.8966, 0.9789, 0.5162], ["Ta", 0.2613, 0.1438, 0.5348], ["N", 0.6732, 0.2432, 0.7868], ["O", 0.5322, 0.1639, 0.9311], ["O", 0.7083, 0.7521, 0.7441], ["O", 0.9877, 0.363, 0.857], ["O", 0.0276, 0.2221, 0.9407], ["O", 0.7734, 0.9678, 0.5823], ["La", 0.3628, 0.3829, 0.8056], ["O", 0.55, 0.4218, 0.8105], ["N", 0.1363, 0.6962, 0.9669], ["O", 0.4279, 0.9899, 0.8157], ["O", 0.4643, 0.6436, 0.6953], ["La", 0.0304, 0.314, 0.5492], ["N", 0.7424, 0.1861, 0.8612], ["O", 0.5688, 0.0058, 0.8757], ["O", 0.2116, 0.3299, 0.5204], ["O", 0.4479, 0.7885, 0.5713], ["Ta", 0.3734, 0.6193, 0.7435], ["O", 0.6696, 0.535, 0.7389], ["O", 0.1401, 0.3122, 0.6517], ["O", 0.3715, 0.8503, 0.9899], ["O", 0.6888, 0.4149, 0.8713], ["O", 0.9499, 0.8702, 0.8438], ["La", 0.054, 0.6834, 0.7032], ["O", 0.2137, 0.4925, 0.9419], ["O", 0.7486, 0.2237, 0.6725], ["La", 0.3692, 0.6661, 0.6282], ["Ta", 0.2789, 0.9523, 0.6807], ["La", 0.1008, 0.6483, 0.5581], ["La", 0.0267, 0.6844, 0.8233], ["O", 0.3014, 0.5351, 0.5602], ["La", 0.589, 0.9245, 0.5809], ["Ta", 0.6741, 0.1168, 0.9111], ["O", 0.2304, 0.1597, 0.9129], ["O", 0.1013, 0.311, 0.7494], ["Ta", 0.2816, 0.784, 0.9498], ["O", 0.7475, 0.2106, 0.9452], ["O", 0.5401, 0.4292, 0.9421], ["Ta", 0.6422, 0.5557, 0.9256], ["O", 0.3664, 0.4449, 0.4776], ["O", 0.9016, 0.5503, 0.7182], ["N", 0.1438, 0.1345, 0.4944], ["O", 0.1992, 0.9784, 0.6335], ["O", 0.0219, 0.0127, 0.9018], ["O", 0.7656, 0.4763, 0.9488], ["La", 0.2726, 0.8934, 0.7822], ["O", 0.2002, 0.9487, 0.9539], ["O", 0.3903, 0.4579, 0.7337], ["Ta", 0.8103, 0.088, 0.6988], ["O", 0.3963, 0.5817, 0.8004], ["O", 0.2005, 0.0107, 0.8456], ["O", 0.9567, 0.7339, 0.5233], ["O", 0.5828, 0.0565, 0.5264], ["O", 0.1212, 0.1046, 0.9967], ["O", 0.6379, 0.0716, 0.6973], ["O", 0.3512, 0.2294, 0.7639], ["O", 0.7356, 0.4124, 0.5706], ["O", 0.7131, 0.6549, 0.8889], ["Ta", 0.617, 0.3032, 0.8376], ["La", 0.8497, 0.3434, 0.9081], ["Ta", 0.3295, 0.8478, 0.5418], ["N", 0.7178, 0.7784, 0.5361], ["La", 0.8219, 0.818, 0.9005], ["O", 0.1506, 0.5868, 0.8735], ["O", 0.3882, 0.2421, 0.5366], ["O", 0.0581, 0.5145, 0.791], ["La", 0.5652, 0.4766, 0.681], ["O", 0.1869, 0.1695, 0.5815], ["O", 0.9363, 0.734, 0.761], ["O", 0.9106, 0.8162, 0.5993]]}, "structure_after_r2scan": {"lattice_angstrom": [[12.219, 0.0, 0.0], [0.0, 12.219, 0.0], [0.0, 0.0, 32.889]], "sites_fractional": [["In", 0.0182, 0.0056, 0.4764], ["In", 0.201, 0.2498, 0.4539], ["In", 0.9938, 0.5166, 0.4574], ["In", 0.2304, 0.7083, 0.4517], ["In", 0.47, 0.013, 0.4796], ["In", 0.8142, 0.2766, 0.4618], ["In", 0.5095, 0.5017, 0.451], ["In", 0.6887, 0.7367, 0.475], ["As", 0.1071, 0.3881, 0.4084], ["As", 0.3682, 0.1339, 0.4225], ["As", 0.1183, 0.8729, 0.4216], ["As", 0.3815, 0.6229, 0.4074], ["As", 0.6437, 0.3611, 0.4194], ["As", 0.8928, 0.1144, 0.419], ["As", 0.6039, 0.8883, 0.4265], ["As", 0.8508, 0.6433, 0.4226], ["In", 0.9934, 0.2427, 0.3682], ["In", 0.249, 0.997, 0.3744], ["In", 0.9927, 0.7499, 0.3736], ["In", 0.251, 0.4979, 0.3675], ["In", 0.5012, 0.2472, 0.3731], ["In", 0.747, 0.9991, 0.3757], ["In", 0.5076, 0.7626, 0.371], ["In", 0.7529, 0.503, 0.3726], ["As", 0.125, 0.125, 0.3251], ["As", 0.375, 0.375, 0.3251], ["As", 0.125, 0.625, 0.3251], ["As", 0.375, 0.875, 0.3251], ["As", 0.625, 0.125, 0.3251], ["As", 0.875, 0.375, 0.3251], ["As", 0.625, 0.625, 0.3251], ["As", 0.875, 0.875, 0.3251], ["In", 0.0, 0.0, 0.2786], ["In", 0.25, 0.25, 0.2786], ["In", 0.0, 0.5, 0.2786], ["In", 0.25, 0.75, 0.2786], ["In", 0.5, 0.0, 0.2786], ["In", 0.75, 0.25, 0.2786], ["In", 0.5, 0.5, 0.2786], ["In", 0.75, 0.75, 0.2786], ["As", 0.125, 0.375, 0.2322], ["As", 0.375, 0.125, 0.2322], ["As", 0.125, 0.875, 0.2322], ["As", 0.375, 0.625, 0.2322], ["As", 0.625, 0.375, 0.2322], ["As", 0.875, 0.125, 0.2322], ["As", 0.625, 0.875, 0.2322], ["As", 0.875, 0.625, 0.2322], ["In", 0.0, 0.25, 0.1858], ["In", 0.25, 0.0, 0.1858], ["In", 0.0, 0.75, 0.1858], ["In", 0.25, 0.5, 0.1858], ["In", 0.5, 0.25, 0.1858], ["In", 0.75, 0.0, 0.1858], ["In", 0.5, 0.75, 0.1858], ["In", 0.75, 0.5, 0.1858], ["As", 0.125, 0.125, 0.1393], ["As", 0.375, 0.375, 0.1393], ["As", 0.125, 0.625, 0.1393], ["As", 0.375, 0.875, 0.1393], ["As", 0.625, 0.125, 0.1393], ["As", 0.875, 0.375, 0.1393], ["As", 0.625, 0.625, 0.1393], ["As", 0.875, 0.875, 0.1393], ["In", 0.9934, 0.0074, 0.0938], ["In", 0.2581, 0.2437, 0.0914], ["In", 0.9958, 0.5037, 0.0937], ["In", 0.2508, 0.7486, 0.0948], ["In", 0.503, 0.0025, 0.0897], ["In", 0.7458, 0.2512, 0.0916], ["In", 0.5021, 0.4941, 0.0931], ["In", 0.7493, 0.7538, 0.0917], ["As", 0.1181, 0.3713, 0.0492], ["As", 0.4019, 0.1477, 0.0409], ["As", 0.1328, 0.8869, 0.0535], ["As", 0.3724, 0.6202, 0.0498], ["As", 0.6266, 0.3769, 0.0428], ["As", 0.8632, 0.1196, 0.0433], ["As", 0.6207, 0.8683, 0.0423], ["As", 0.8912, 0.6407, 0.0454], ["In", 0.0103, 0.2334, 0.0044], ["In", 0.271, 0.0035, 0.0107], ["In", 0.0139, 0.7838, 0.0013], ["In", 0.2494, 0.4908, 0.0066], ["In", 0.5117, 0.2911, 0.9799], ["In", 0.7729, 0.9647, 0.9969], ["In", 0.4953, 0.7266, 0.9969], ["In", 0.7341, 0.5397, 0.0082], ["La", 0.6322, 0.5539, 0.5591], ["La", 0.2868, 0.2962, 0.7026], ["O", 0.9173, 0.2978, 0.7808], ["La", 0.6164, 0.6123, 0.8251], ["O", 0.0674, 0.9607, 0.7857], ["O", 0.3439, 0.7871, 0.49], ["O", 0.0634, 0.5113, 0.6715], ["O", 0.1846, 0.8582, 0.7145], ["Ta", 0.3583, 0.3992, 0.527], ["La", 0.0594, 0.1309, 0.7523], ["Ta", 0.8157, 0.1924, 0.8023], ["O", 0.8827, 0.8541, 0.9719], ["O", 0.4963, 0.7739, 0.8375], ["O", 0.5092, 0.5746, 0.8905], ["O", 0.0045, 0.4735, 0.9363], ["O", 0.1744, 0.8116, 0.5518], ["N", 0.3345, 0.0075, 0.5274], ["O", 0.7387, 0.1665, 0.591], ["La", 0.4972, 0.1211, 0.7612], ["Ta", 0.8511, 0.8155, 0.5491], ["Ta", 0.075, 0.6062, 0.9256], ["O", 0.0958, 0.4446, 0.5802], ["Ta", 0.8287, 0.0722, 0.5513], ["Ta", 0.1247, 0.0953, 0.9348], ["O", 0.8707, 0.7324, 0.6847], ["N", 0.8297, 0.0828, 0.7604], ["O", 0.7085, 0.861, 0.8434], ["La", 0.1503, 0.3657, 0.8967], ["O", 0.5969, 0.3004, 0.6258], ["Ta", 0.5838, 0.1669, 0.6583], ["La", 0.9458, 0.3707, 0.6919], ["La", 0.8097, 0.8827, 0.7807], ["O", 0.5292, 0.0786, 0.6176], ["Ta", 0.7718, 0.316, 0.6167], ["Ta", 0.7951, 0.6158, 0.7493], ["N", 0.6243, 0.6361, 0.9704], ["O", 0.1817, 0.3424, 0.8251], ["O", 0.5989, 0.5972, 0.4895], ["Ta", 0.1646, 0.4613, 0.6327], ["O", 0.4775, 0.2287, 0.6916], ["O", 0.2402, 0.6245, 0.7171], ["Ta", 0.0516, 0.386, 0.7991], ["La", 0.5415, 0.8395, 0.7138], ["O", 0.7829, 0.183, 0.5136], ["O", 0.4046, 0.7648, 0.756], ["La", 0.3739, 0.0712, 0.8807], ["Ta", 0.5612, 0.9103, 0.8325], ["O", 0.369, 0.395, 0.9749], ["O", 0.3338, 0.448, 0.8809], ["O", 0.1277, 0.6004, 0.4829], ["O", 0.9468, 0.1607, 0.6974], ["O", 0.3882, 0.9897, 0.725], ["O", 0.7643, 0.4215, 0.6581], ["O", 0.9592, 0.6846, 0.9011], ["La", 0.5835, 0.2247, 0.5528], ["O", 0.96, 0.1194, 0.5713], ["O", 0.7285, 0.9886, 0.9349], ["O", 0.6648, 0.8295, 0.6455], ["Ta", 0.3952, 0.5011, 0.9288], ["O", 0.5383, 0.567, 0.6175], ["O", 0.4856, 0.2335, 0.8417], ["O", 0.385, 0.8455, 0.6635], ["O", 0.924, 0.3006, 0.6176], ["O", 0.6048, 0.9498, 0.7791], ["O", 0.1874, 0.6188, 0.6193], ["Ta", 0.0423, 0.9939, 0.8427], ["La", 0.068, 0.1079, 0.6386], ["N", 0.3664, 0.6589, 0.9438], ["Ta", 0.8161, 0.8451, 0.6542], ["O", 0.7988, 0.5766, 0.8034], ["O", 0.5141, 0.4072, 0.536], ["O", 0.8861, 0.9936, 0.6561], ["O", 0.3082, 0.836, 0.8935], ["O", 0.7745, 0.9181, 0.7098], ["La", 0.3254, 0.6725, 0.8551], ["O", 0.187, 0.7514, 0.8156], ["O", 0.9689, 0.1229, 0.8288], ["O", 0.1937, 0.097, 0.7006], ["O", 0.9311, 0.3798, 0.4899], ["O", 0.3118, 0.4486, 0.6489], ["N", 0.8925, 0.9495, 0.5166], ["Ta", 0.2523, 0.1466, 0.5355], ["N", 0.6794, 0.2552, 0.7871], ["O", 0.5305, 0.1719, 0.9325], ["O", 0.6916, 0.7398, 0.7575], ["O", 0.9861, 0.3851, 0.8529], ["O", 0.0264, 0.232, 0.9395], ["O", 0.7672, 0.9523, 0.5816], ["La", 0.369, 0.382, 0.8055], ["O", 0.5546, 0.4337, 0.8133], ["N", 0.1363, 0.7289, 0.9595], ["O", 0.4199, 0.9931, 0.8184], ["O", 0.4764, 0.6389, 0.6957], ["La", 0.021, 0.2959, 0.5471], ["N", 0.7401, 0.1857, 0.8616], ["O", 0.5618, 0.0075, 0.8789], ["O", 0.2158, 0.3134, 0.5166], ["O", 0.4187, 0.7959, 0.5748], ["Ta", 0.3747, 0.6125, 0.7399], ["O", 0.6774, 0.5322, 0.7305], ["O", 0.1316, 0.3123, 0.6544], ["O", 0.3707, 0.8582, 0.989], ["O", 0.6931, 0.4149, 0.8748], ["O", 0.9434, 0.8694, 0.8462], ["La", 0.0514, 0.6697, 0.7125], ["O", 0.2159, 0.506, 0.945], ["O", 0.746, 0.2031, 0.6696], ["La", 0.3727, 0.6597, 0.6307], ["Ta", 0.2739, 0.9456, 0.6834], ["La", 0.1065, 0.6321, 0.5535], ["La", 0.0137, 0.6789, 0.8277], ["O", 0.3102, 0.5218, 0.5532], ["La", 0.5814, 0.9099, 0.583], ["Ta", 0.6714, 0.1212, 0.912], ["O", 0.2269, 0.185, 0.9076], ["O", 0.106, 0.3215, 0.7466], ["Ta", 0.2835, 0.7932, 0.9468], ["O", 0.7491, 0.2126, 0.9459], ["O", 0.5388, 0.4252, 0.9383], ["Ta", 0.6481, 0.548, 0.9225], ["O", 0.3674, 0.4221, 0.4717], ["O", 0.9109, 0.5332, 0.7253], ["N", 0.1279, 0.1328, 0.496], ["O", 0.1991, 0.9715, 0.6348], ["O", 0.0247, 0.014, 0.9041], ["O", 0.7676, 0.4717, 0.9498], ["La", 0.2652, 0.8961, 0.784], ["O", 0.2341, 0.9823, 0.9463], ["O", 0.3991, 0.4516, 0.7327], ["Ta", 0.8048, 0.0744, 0.7007], ["O", 0.3836, 0.578, 0.7981], ["O", 0.1952, 0.013, 0.8475], ["O", 0.9374, 0.7009, 0.5305], ["O", 0.5782, 0.0422, 0.5268], ["O", 0.1204, 0.1043, 0.9934], ["O", 0.6319, 0.065, 0.701], ["O", 0.3469, 0.2289, 0.7646], ["O", 0.7399, 0.3916, 0.5686], ["O", 0.717, 0.6507, 0.887], ["Ta", 0.6204, 0.3099, 0.8378], ["La", 0.8547, 0.3437, 0.9084], ["Ta", 0.313, 0.8529, 0.5388], ["N", 0.7052, 0.7631, 0.5387], ["La", 0.8178, 0.8181, 0.903], ["O", 0.1436, 0.5861, 0.8757], ["O", 0.3863, 0.2362, 0.5431], ["O", 0.0694, 0.5304, 0.7862], ["La", 0.5691, 0.4666, 0.679], ["O", 0.1777, 0.1665, 0.5822], ["O", 0.9253, 0.73, 0.7652], ["O", 0.8912, 0.7947, 0.6057]]}, "definitions": "The barrier for holes is the channel's valence edge less the insulator's, and that for electrons is the insulator's conduction edge less the channel's. By our own rule, the glass's valence edge passes over one filled level for every 20 anions, which in oxides usually puts it 0.2 to 0.7 eV under the highest, and with nitrogen can put it further. Its conduction edge passes over up to as many empty levels that are spread over fewer than ten atoms.", "run_times": ["r²SCAN and HSE06 on the channel's crystal in our DFT code (8 atoms): 52 s on 16 vCPUs (AMD EPYC).", "melt, quench and vibrations of the glass with PET-MAD, 6 runs (93 atoms): 976 to 1,586 s each on 4 vCPUs (Intel Xeon).", "r²SCAN relaxation of the glass in our DFT code, 6 runs (93 atoms): 315 to 918 s each on 16 vCPUs (Intel Xeon).", "levels of the glass in our DFT code, once with HSE06 and twice with dielectric-dependent PBE0, 6 runs (93 atoms): 209 to 682 s each on 16 vCPUs (AMD EPYC, Intel Xeon).", "melt and quench of the insulator on the channel with PET-MAD, 10 runs (239 atoms): 629 to 1,453 s each on 16 vCPUs (AMD EPYC, Intel Xeon).", "r²SCAN relaxation of the stack in our DFT code, 10 runs (239 atoms): 342 to 2,094 s each on 16 vCPUs (AMD EPYC, Intel Xeon)."]}